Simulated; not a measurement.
{"formula": "MnGa2Se3S", "space_group": "P1", "property": "surface energy and band edges", "of": {"face": "(0 0 1)", "terminations": ["half a plane of Ga, with 2 Se at 1.27 Å beneath it as cut", "half a plane of Ga, with SeS at 1.24 Å beneath it as cut"]}, "method": {"name": "r²SCAN on a slab, with HSE06 for the band edges that are marked so", "program": "dft"}, "notes": ["The cut leaves half of one plane on each side, and a face that ends in a whole plane can have very different values.", "The cut breaks 4.7 Ga–Se (2.41 to 2.42 Å) and 1.6 Ga–S (2.30 Å) bonds per nm², for the two new faces together.", "The slab's two sides differ, so its energy and stress are their means, and any pair of numbers is in the order of the terminations.", "The slab is bare and stoichiometric. A learned potential (PET-OMat) chose its cut and starting positions, from which r²SCAN relaxed it, with its middle held.", "The remaining notes are on the crystal's structure and ground state.", "r²SCAN can choose the wrong magnetic order, or give one to a crystal that really has none."], "caution": "Some of these results are doubtful; see the notes after them.", "structure": {"cell": {"a": 5.617, "b": 5.674, "c": 6.647, "alpha": 115.18, "beta": 114.21, "gamma": 90.54}, "sites": [["Mn", "1a", 0, 0, 0], ["Ga", "1a", 0.2412, 0.7315, 0.4869], ["Ga", "1a", 0.4842, 0.4854, 0.9931], ["Se", "1a", 0.104, 0.5861, 0.7231], ["Se", "1a", 0.6048, 0.1196, 0.7238], ["Se", "1a", 0.8573, 0.8676, 0.2614], ["S", "1a", 0.372, 0.3828, 0.2475]], "relaxed_in": "r²SCAN", "starting_structure": "a calculated one from the Open Quantum Materials Database", "slab": {"atoms": 84, "thickness_A": 16.0, "surface_cell": {"a": 11.23, "b": 11.35, "gamma": 90.5}}}, "values": {"mean_surface_energy_J_per_m2": null, "ionisation_energy_eV": null, "electron_affinity_eV": null}, "ground_state": {"method": "r²SCAN", "program": "dft", "energy_above_hull_meV_per_atom": 4, "magnetic_order": "antiferromagnetic"}, "notes_on_the_results": {"notes": ["The slab, or the cell that it's set against, may not have kept the crystal's state of spins and orbitals, since the slab has under a quarter of that cell's gap. So its figures are unreliable, and none is given as a value.", "The remaining notes are on the crystal's structure and ground state.", "Without a U, the gap in r²SCAN of a compound with moments on an open d shell can be several times too narrow."], "on_the_method": {"known_error": "None applies, since it gives no value."}}, "run_times": {"this_property": ["The learned potential PET-OMat, first guess at the structure, which DFT may not use (14 atoms): 7 s on 4 vCPUs (AMD EPYC).", "The learned potential PET-OMat, screening and relaxations of candidate slabs, 6 runs (at most 96 atoms): from 64 s (1 face) to 3.3 min (13 faces) on 16 vCPUs, summing to 11 min.", "r²SCAN single point, 33 runs (spin-polarised): from 9 s (14 atoms, 40 k-points) to 13 min (70 atoms, 54 k-points, cell with vacuum) on 16 vCPUs, summing to 1.8 h.", "r²SCAN single point (14 atoms, 30 k-points, spin-polarised): 33 s on 4 vCPUs (Intel Xeon).", "r²SCAN relaxation in a fixed cell, 2 runs (4 k-points, spin-polarised, cell with vacuum): 4.1 min (56 atoms, 12 steps) and 4.1 min (84 atoms, 7 steps) on 16 vCPUs (AMD EPYC).", "r²SCAN single point with band energies (84 atoms, 9 k-points, bands at 14 k-points, spin-polarised, cell with vacuum): 6.0 min on 16 vCPUs (AMD EPYC).", "r²SCAN single point with band energies (14 atoms, 24 k-points, bands at 1 k-point, spin-polarised): 34 s on 4 vCPUs (AMD EPYC).", "HSE06 single point with band energies (14 atoms, 24 k-points, bands at 5 k-points, spin-polarised): 55 s on 16 vCPUs (AMD EPYC).", "HSE06 single point (56 atoms, 4 k-points, spin-polarised, cell with vacuum): 11 min on 16 vCPUs (AMD EPYC).", "Together these used 39 vCPU-hours.", "These runs were for 9 cuts of its faces together."]}}